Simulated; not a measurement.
{"formula": "La3Sb5O12", "space_group": "I-43m", "property": "relaxed structure and formation energy", "method": {"name": "r²SCAN", "program": "dft", "known_error": "On oxides and halides in our tests, it missed measured formation enthalpies by 0.07 eV per atom and volumes by 1% on average. Its competing phases and elements may have used any of our builds. Put on one zero, their energies agreed within 0.13 meV per atom in nine of ten, but about one magnetic run in fifty ended in another state."}, "notes": ["A learned potential took the relaxation's first steps, and DFT finished it. No distortion of lower symmetry was looked for, except any that an order of spins or orbitals brings, so the crystal may be unstable against one.", "The values with spin–orbit coupling rest on a further run, with no atom moved. All the others leave it out.", "The hull is built from a list of measured and predicted phases of these elements, in the same method. Most of those were relaxed by a learned potential and then loosely by DFT, which in a few left the potential's cell as it was.", "A label such as Sb1 counts that element's sites, in the structure's order.", "The formation energy is relative to double hcp La, rhombohedral Sb and O₂ molecules.", "Our list of phases has no other structure of this formula, so none was compared.", "The relaxed crystal is itself among the listed phases, one from the Materials Project.", "The gap in r²SCAN is typically 20 to 30% too narrow, by our tests."], "values": {"formation_energy_eV_per_atom": -2.367, "energy_above_hull_meV_per_atom": 0, "cohesive_energy_eV_per_atom": 5.3, "band_gap_eV": 3.65, "gap_is_direct": true, "least_direct_gap_eV": 3.65, "density_g_per_cm3": 5.77, "volume_Å3_per_atom": 17.52, "magnetic_order": "none", "formation_energy_with_spin_orbit_eV_per_atom": -2.359, "band_gap_with_spin_orbit_eV": 3.64, "least_direct_gap_with_spin_orbit_eV": 3.64, "dimensions_of_bonding": 3, "is_polar": false, "nearest_neighbours_Å": {"Sb–O": 1.96, "La–O": 2.38}, "neighbours": {"La": "8 O (4 at 2.38 and 4 at 2.75 Å)", "Sb1": "6 O (3 at 2.01 and 3 at 2.88 Å) [SbO₃ trigonal pyramid]", "Sb2": "4 O (2 at 1.96 and 2 at 2.25 Å, the nearest two 102° apart) [SbO₄, all to one side, with angles of 81, 102 and 151°]", "O1": "2 Sb at 1.96 and 2.88 Å and 2 La at 2.38 Å", "O2": "2 Sb at 2.01 and 2.25 Å (139° apart) and 2 La at 2.75 Å"}, "shortest_distances_of_other_pairs_Å": {"La–Sb": 3.73, "La–La": 3.96, "Sb–Sb": 3.96}, "lowest_mixture_of_other_formulas": [{"formula": "La3SbO7", "space_group": "Cmcm", "share_of_atoms": 0.55, "formation_energy_eV_per_atom": -3.158, "structure_is_from": "the Materials Project"}, {"formula": "Sb2O3", "space_group": "Fd-3m", "share_of_atoms": 0.417, "formation_energy_eV_per_atom": -1.406, "structure_is_from": "the Materials Project"}, {"formula": "Sb", "share_of_atoms": 0.033}], "energy_above_that_mixture_meV_per_atom": -44}, "structure": {"cell": {"a": 11.192}, "sites": [["La", "12d", 0.25, 0.5, 0], ["Sb", "8c", 0.2495, 0.2495, 0.2495], ["Sb", "12e", 0.2798, 0, 0], ["O", "24g", 0.0965, 0.0965, 0.3894], ["O", "24g", 0.1372, 0.1372, 0.6693]], "relaxed_in": "r²SCAN", "before_relaxation": {"source": "a calculated one from the Materials Project", "space_group": "I-43m", "cell": {"a": 11.163}, "sites": [["La", "12d", 0.25, 0.5, 0], ["Sb", "8c", 0.2492, 0.2492, 0.2492], ["Sb", "12e", 0.2785, 0, 0], ["O", "24g", 0.0969, 0.0969, 0.3888], ["O", "24g", 0.1367, 0.1367, 0.6696]]}}, "notes_on_the_results": {"notes": ["Through its 8 O, La shares edges with 4 La and 8 Sb. Through its 6 O, Sb1 shares edges with 6 La, and corners with 6 Sb (Sb–O–Sb 108 to 139°). Through its 4 O, Sb2 shares edges with 4 La, and corners with 4 Sb (Sb–O–Sb 108 to 139°).", "No moments survive from a start with parallel spins.", "The band gap is direct, at N."]}, "run_times": {"relaxation_and_ground_state": ["The learned potential PET-MAD, first guess at the structure, which DFT may not use (40 atoms): 13 s on 4 vCPUs (Intel Xeon).", "r²SCAN single point (40 atoms, 3×3×3 k-mesh, spin-polarised): 15 s on 16 vCPUs (AMD EPYC).", "r²SCAN single point, 2 runs (40 atoms): 13 s (2×2×2 k-mesh) and 30 s (4×4×4 k-mesh) on 4 vCPUs.", "r²SCAN relaxation (40 atoms, 3×3×3 k-mesh, 5 steps): 35 s on 4 vCPUs (AMD EPYC).", "r²SCAN single point with band energies (40 atoms, 3×3×3 k-mesh, bands at 22 k-points): 43 s on 4 vCPUs (AMD EPYC 9R45).", "r²SCAN single point with band energies (40 atoms, 3×3×3 k-mesh, bands at 28 k-points): 4 s on one H100 GPU.", "r²SCAN+SOC single point with band energies (40 atoms, 2×2×2 k-mesh, bands at 10 k-points): 5 s on one H100 GPU.", "Together these used 13 vCPU-minutes and 9 s of an H100."]}}